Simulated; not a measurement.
{"formula": "La2Ir3Al9", "space_group": "Cmcm", "property": "relaxed structure and formation energy", "method": {"name": "r²SCAN", "program": "dft", "known_error": "On alloys and other crystals with few anions or none in our tests, it missed measured formation enthalpies by 0.05 eV per atom and volumes by 1.5% on average. Its competing phases and elements may have used any of our builds. Put on one zero, their energies agreed within 0.13 meV per atom in nine of ten, but about one magnetic run in fifty ended in another state."}, "notes": ["A learned potential took the relaxation's first steps, and DFT finished it. No distortion of lower symmetry was looked for, except any that an order of spins or orbitals brings, so the crystal may be unstable against one.", "The values with spin–orbit coupling rest on a further run, with no atom moved. All the others leave it out.", "The hull is built from a list of measured and predicted phases of these elements, in the same method. Most of those were relaxed by a learned potential and then loosely by DFT, which in a few left the potential's cell as it was.", "In our tests the cohesive energies of 22 transition metals missed by 0.4 eV per atom on average, and a compound carries its elements' errors in proportion.", "The states at the Fermi level are averaged over about 0.1 eV.", "A label such as Ir1 counts that element's sites, in the structure's order.", "The formation energy is relative to double hcp La, fcc Ir and fcc Al.", "Our list of phases has no other structure of this formula, so none was compared.", "The relaxed crystal is itself among the listed phases, one from the Materials Project."], "structure": {"cell": {"a": 13.16, "b": 7.704, "c": 9.638}, "sites": [["La", "8g", 0.162, 0.1672, 0.25], ["Ir", "4a", 0, 0, 0], ["Ir", "8e", 0.3294, 0, 0], ["Al", "4c", 0, 0.8667, 0.25], ["Al", "8f", 0, 0.3348, 0.0395], ["Al", "8g", 0.1025, 0.5585, 0.25], ["Al", "16h", 0.1657, 0.1697, 0.572]], "relaxed_in": "r²SCAN", "before_relaxation": {"source": "a calculated one from the Materials Project", "space_group": "Cmcm", "cell": {"a": 13.15, "b": 7.699, "c": 9.646}, "sites": [["La", "8g", 0.1626, 0.1669, 0.25], ["Ir", "4a", 0, 0, 0], ["Ir", "8e", 0.3293, 0, 0], ["Al", "4c", 0, 0.8669, 0.25], ["Al", "8f", 0, 0.3351, 0.0417], ["Al", "8g", 0.1023, 0.5584, 0.25], ["Al", "16h", 0.1654, 0.17, 0.5716]]}}, "values": {"formation_energy_eV_per_atom": -0.887, "energy_above_hull_meV_per_atom": 0, "cohesive_energy_eV_per_atom": 5.28, "band_gap_eV": 0.0, "states_at_fermi_level_per_eV_per_atom": 0.36, "unenhanced_sommerfeld_coefficient_mJ_per_K2_per_mol_of_atoms": 0.84, "density_g_per_cm3": 7.46, "volume_Å3_per_atom": 17.45, "magnetic_order": "none", "formation_energy_with_spin_orbit_eV_per_atom": -0.883, "band_gap_with_spin_orbit_eV": 0.0, "states_at_fermi_level_with_spin_orbit_per_eV_per_atom": 0.36, "dimensions_of_bonding": 3, "is_polar": false, "nearest_neighbours_Å": {"Ir–Al": 2.61, "La–Al": 3.1}, "neighbours": {"La": "11 Al at 3.10 to 3.21 Å and 6 Ir (2 at 3.47, 2 at 3.51 and 2 at 3.52 Å)", "Ir1 and Ir2": "8 Al at 2.61 to 2.64 Å and 4 La at 3.47 to 3.52 Å", "Al1": "2 Ir at 2.62 Å, 8 Al (2 at 2.73, 4 at 2.79 and 2 at 3.19 Å) and 2 La at 3.15 Å [distorted icosahedron]", "Al2": "3 Ir at 2.61 Å, 8 Al at 2.66 to 3.21 Å and 2 La at 3.21 Å", "Al3": "2 Ir at 2.61 Å, 8 Al at 2.70 to 3.21 Å and 2 La at 3.11 and 3.21 Å", "Al4": "3 Ir (1 at 2.61 and 2 at 2.64 Å), 5 Al at 2.74 to 2.96 Å and 3 La (1 at 3.10 and 2 at 3.11 Å)"}, "lowest_mixture_of_other_formulas": [{"formula": "LaIrAl4", "space_group": "Pmma", "share_of_atoms": 0.704, "formation_energy_eV_per_atom": -0.752, "structure_is_by_analogy": true}, {"formula": "La2Ir9Al16", "space_group": "Immm", "share_of_atoms": 0.276, "formation_energy_eV_per_atom": -0.94, "structure_is_by_analogy": true}, {"formula": "LaIrAl2", "space_group": "Cmcm", "share_of_atoms": 0.02, "formation_energy_eV_per_atom": -0.871, "structure_is_by_analogy": true}], "energy_above_that_mixture_meV_per_atom": -80}, "notes_on_the_results": {"notes": ["No lower state came from starting with parallel spins."]}, "run_times": {"relaxation_and_ground_state": ["The learned potential PET-MAD, first guess at the structure, which DFT may not use (28 atoms): 16 s on 4 vCPUs (AMD EPYC).", "r²SCAN single point (28 atoms, 3×3×3 k-mesh, spin-polarised): 33 s on 4 vCPUs (AMD EPYC).", "r²SCAN single point, 4 runs (28 atoms): from 7 s (72 k-points, light settings) to 16 s (72 k-points, spin-polarised, light settings) on 16 vCPUs (AMD EPYC), summing to 52 s.", "r²SCAN relaxation (28 atoms, 96 k-points, 5 steps): 18 s on 16 vCPUs (AMD EPYC).", "r²SCAN single point with band energies (28 atoms, 96 k-points, bands at 106 k-points): 33 s on 16 vCPUs (AMD EPYC).", "r²SCAN single point with density of states (28 atoms, 48 k-points, 384-point k-mesh for the density of states): 23 s on 16 vCPUs (AMD EPYC).", "r²SCAN+SOC single point with density of states (28 atoms, 48 k-points, 384-point k-mesh for the density of states): 79 s on 16 vCPUs (AMD EPYC).", "Together these used 58 vCPU-minutes."]}}